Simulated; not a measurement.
{"material": "amorphous Er₀.₇Zn₀.₃O₁.₃₅ on Si", "family": "amorphous insulators on silicon, germanium and other cubic channels", "design": {"channel": "Si", "host": "Er", "guest": "Zn", "share": 0.3, "nitrogen": 0}, "what": "one periodic stack of amorphous Er₀.₇Zn₀.₃O₁.₃₅ and Si(001), with two interfaces", "formula": "Er36Zn15O85Si88", "method": "A stack is periodic, with two abrupt interfaces on Si(001), and has no native oxide, interlayer, hydrogen or fixed charge. The insulator has just enough extra anions to take the electrons of the faces' cut bonds. The insulator was melted and quenched between the faces by the learned potential PET-MAD, with every mass set to 25 u, under restraints that keep the channel whole, its back bonds free of anions, the anions apart and the film unpolarised. Then r²SCAN relaxed it for up to about eight steps at one k-point, with the channel's inner planes held, and lined up the two sides by the potentials at their atoms. The insulator's edges are medians over 6 cells of the glass alone, which PET-MAD quenched and r²SCAN relaxed. They are from PBE0 with 1/ε∞ of exact exchange, in one snapshot of PET-MAD's zero-point and 300 K vibrations. The channel's edges are HSE06's at r²SCAN's lattice, with the valence edge raised as spin–orbit coupling raises r²SCAN's. The code is our DFT code, but for the channel's lattice and spin–orbit shift and the glass's ε∞, which are VASP's.", "check_against_measurements": {"summary": "This method failed its check, against internal photoemission from one group on 12 channels and photoemission from seven groups on silicon. Between channels, a change in the insulator's conduction edge over the channel's valence edge was 0.68 eV off (root mean square), where 0.5 was allowed and predicting no change gives 0.70. A change of insulator was 0.69 eV off for electrons, against 0.64, and 0.87 for holes, against 0.92. Without silica, both were about twice as far off as predicting no change. Against internal photoemission, the conduction edges of insulators other than silica lay 0.5 eV too low on silicon, on average, and 0.5 eV too high on germanium. Barriers for holes were 0.7 eV too high on average, and Al₂O₃'s and HfO₂'s on silicon 0.9 to 2.3 eV too high. Nine of the alloy channels weren't compared, SiGe among them. The channel's gap, which the barrier for electrons subtracts, is unchecked, as are the density, the permittivity and the bonds.", "properties": {}}, "known_limit": "Where our DFT code holds a lanthanide's 4f shell in the core, it uses pslibrary's PAW files with an added f projector. That projector was set by agreement with VASP, so a repeat in VASP isn't wholly independent.", "caveats": ["The potential feels no long-range field, and it sets where the ions near the interface end up, and so the interface's dipole. Melting eight pairs again in r²SCAN moved their mean barriers by up to 0.7 eV, and the standard errors leave that out.", "A stack has a gap if r²SCAN gives it over 0.3 eV at its one k-point. The others are averaged in, and the mean is unsound if they are the majority.", "The learned potential treated Er as Y. DFT has Er with its 4f shell in the core, so the edges leave out any 4f levels.", "By our own rule, a cell is partly crystallised if its cations' strongest Bragg peak is over half a perfect crystal's. Glassy ones have 0.15 to 0.4 of it, and some lie between.", "The hybrid's gaps of these glasses can miss those of real films by about 2 eV either way. Silica's is 9.9 eV against a measured 8.9 (Afanas'ev and Stesmans, 2000)."], "this_stack": {"electron_barrier_ev": 0.669, "hole_barrier_ev": 3.061, "r2scan_gap_at_one_k_point_ev": 1.027}, "mean_of_all_stacks": {"electron_barrier_ev": 0.82, "hole_barrier_ev": 2.91, "percent_with_a_gap": 100.0}, "partly_crystallised": false, "strongest_bragg_peak_of_the_cations": 0.26, "mean_atom_of_the_channel_faces": {"bonds_to_insulator_anions": 2.062, "bonds_to_insulator_cations": 0.0, "bonds_along_the_face": 0.0, "share_with_under_four_bonds": 0.0}, "largest_force_left_ev_angstrom": 0.083, "quench_ps": 14.1, "structure_from_learned_potential": {"lattice_angstrom": [[10.88, 0.0, 0.0], [0.0, 10.88, 0.0], [0.0, 0.0, 33.533]], "sites_fractional": [["Si", 0.026, 0.003, 0.4007], ["Si", 0.2159, 0.2229, 0.4002], ["Si", 0.9848, 0.4794, 0.4063], ["Si", 0.2777, 0.7794, 0.4044], ["Si", 0.4749, 0.0028, 0.4081], ["Si", 0.7967, 0.2508, 0.4067], ["Si", 0.5282, 0.5116, 0.4138], ["Si", 0.7369, 0.7239, 0.4166], ["Si", 0.1216, 0.3771, 0.3628], ["Si", 0.3708, 0.1254, 0.3624], ["Si", 0.1365, 0.8705, 0.3607], ["Si", 0.3864, 0.6218, 0.3702], ["Si", 0.6358, 0.3692, 0.3712], ["Si", 0.8838, 0.1149, 0.3617], ["Si", 0.628, 0.8775, 0.3737], ["Si", 0.8705, 0.6244, 0.3688], ["Si", 0.0, 0.25, 0.3225], ["Si", 0.2517, 0.0015, 0.3214], ["Si", 0.9976, 0.7457, 0.3255], ["Si", 0.2554, 0.5045, 0.3263], ["Si", 0.5048, 0.2544, 0.3265], ["Si", 0.7454, 0.9944, 0.3262], ["Si", 0.5047, 0.753, 0.3279], ["Si", 0.7494, 0.4979, 0.3264], ["Si", 0.125, 0.125, 0.2839], ["Si", 0.375, 0.375, 0.2839], ["Si", 0.125, 0.625, 0.2839], ["Si", 0.375, 0.875, 0.2839], ["Si", 0.625, 0.125, 0.2839], ["Si", 0.875, 0.375, 0.2839], ["Si", 0.625, 0.625, 0.2839], ["Si", 0.875, 0.875, 0.2839], ["Si", 0.0, 0.0, 0.2433], ["Si", 0.25, 0.25, 0.2433], ["Si", 0.0, 0.5, 0.2433], ["Si", 0.25, 0.75, 0.2433], ["Si", 0.5, 0.0, 0.2433], ["Si", 0.75, 0.25, 0.2433], ["Si", 0.5, 0.5, 0.2433], ["Si", 0.75, 0.75, 0.2433], ["Si", 0.125, 0.375, 0.2028], ["Si", 0.375, 0.125, 0.2028], ["Si", 0.125, 0.875, 0.2028], ["Si", 0.375, 0.625, 0.2028], ["Si", 0.625, 0.375, 0.2028], ["Si", 0.875, 0.125, 0.2028], ["Si", 0.625, 0.875, 0.2028], ["Si", 0.875, 0.625, 0.2028], ["Si", 0.0, 0.25, 0.1622], ["Si", 0.25, 0.0, 0.1622], ["Si", 0.0, 0.75, 0.1622], ["Si", 0.25, 0.5, 0.1622], ["Si", 0.5, 0.25, 0.1622], ["Si", 0.75, 0.0, 0.1622], ["Si", 0.5, 0.75, 0.1622], ["Si", 0.75, 0.5, 0.1622], ["Si", 0.125, 0.125, 0.1217], ["Si", 0.375, 0.375, 0.1217], ["Si", 0.125, 0.625, 0.1217], ["Si", 0.375, 0.875, 0.1217], ["Si", 0.625, 0.125, 0.1217], ["Si", 0.875, 0.375, 0.1217], ["Si", 0.625, 0.625, 0.1217], ["Si", 0.875, 0.875, 0.1217], ["Si", 0.9956, 0.0038, 0.0798], ["Si", 0.2499, 0.25, 0.0802], ["Si", 0.9945, 0.5036, 0.0818], ["Si", 0.2454, 0.7538, 0.0838], ["Si", 0.4984, 0.0057, 0.0808], ["Si", 0.7421, 0.2572, 0.0794], ["Si", 0.5017, 0.4997, 0.0793], ["Si", 0.7469, 0.7548, 0.0785], ["Si", 0.1115, 0.3708, 0.0423], ["Si", 0.3877, 0.1393, 0.0389], ["Si", 0.1268, 0.8765, 0.0419], ["Si", 0.3645, 0.6284, 0.0439], ["Si", 0.6207, 0.3786, 0.0339], ["Si", 0.8652, 0.1291, 0.0391], ["Si", 0.6186, 0.8844, 0.0374], ["Si", 0.8762, 0.6291, 0.0388], ["Si", 0.9688, 0.2718, 0.9981], ["Si", 0.27, 0.9928, 0.0052], ["Si", 0.0302, 0.7289, 0.0], ["Si", 0.2234, 0.512, 0.0061], ["Si", 0.5167, 0.236, 0.9814], ["Si", 0.7305, 0.0251, 0.9945], ["Si", 0.462, 0.7741, 0.0034], ["Si", 0.774, 0.4928, 0.9945], ["O", 0.0437, 0.5293, 0.4483], ["O", 0.0958, 0.2083, 0.5384], ["O", 0.5373, 0.1567, 0.8563], ["O", 0.0605, 0.3948, 0.8987], ["O", 0.4136, 0.1731, 0.5714], ["O", 0.2799, 0.0224, 0.5046], ["Er", 0.3267, 0.3314, 0.6886], ["O", 0.9847, 0.0765, 0.8788], ["O", 0.3063, 0.6437, 0.8212], ["O", 0.1276, 0.6169, 0.9881], ["O", 0.816, 0.5319, 0.8286], ["Zn", 0.9681, 0.2537, 0.8801], ["O", 0.4935, 0.0952, 0.4448], ["O", 0.6291, 0.1842, 0.7098], ["O", 0.5136, 0.5409, 0.556], ["O", 0.507, 0.9296, 0.5733], ["O", 0.2778, 0.4952, 0.5878], ["O", 0.1665, 0.9047, 0.9049], ["Zn", 0.1157, 0.0308, 0.5291], ["Er", 0.2424, 0.2893, 0.5773], ["O", 0.2094, 0.7559, 0.447], ["Er", 0.587, 0.7806, 0.5348], ["O", 0.3689, 0.8864, 0.9845], ["O", 0.2313, 0.1273, 0.7962], ["O", 0.8086, 0.7618, 0.4576], ["O", 0.2742, 0.3742, 0.5154], ["O", 0.797, 0.9603, 0.9564], ["O", 0.6979, 0.0715, 0.6214], ["O", 0.8743, 0.3816, 0.983], ["Zn", 0.8039, 0.2074, 0.7291], ["Er", 0.1863, 0.5181, 0.8625], ["O", 0.3325, 0.3894, 0.89], ["Er", 0.1331, 0.5413, 0.6284], ["O", 0.5285, 0.6438, 0.8895], ["Er", 0.6442, 0.2112, 0.9063], ["Er", 0.8949, 0.7635, 0.8334], ["O", 0.2244, 0.3922, 0.8108], ["Er", 0.095, 0.3445, 0.4851], ["O", 0.5144, 0.4335, 0.8166], ["O", 0.7666, 0.8372, 0.6615], ["Er", 0.6364, 0.1018, 0.5569], ["Er", 0.0327, 0.2299, 0.6708], ["O", 0.3556, 0.9008, 0.8471], ["O", 0.7806, 0.171, 0.4478], ["Er", 0.1028, 0.2699, 0.7742], ["O", 0.7183, 0.3044, 0.5836], ["Er", 0.3233, 0.7207, 0.6855], ["O", 0.6002, 0.2703, 0.5118], ["Er", 0.7875, 0.6579, 0.6327], ["O", 0.6782, 0.7416, 0.5895], ["Zn", 0.3543, 0.0002, 0.5572], ["O", 0.0073, 0.0364, 0.6509], ["Er", 0.029, 0.7353, 0.4737], ["O", 0.2969, 0.5221, 0.6698], ["Zn", 0.5167, 0.0492, 0.715], ["O", 0.3789, 0.8867, 0.4213], ["Er", 0.0781, 0.7887, 0.5748], ["O", 0.2889, 0.433, 0.9707], ["O", 0.0223, 0.2056, 0.9582], ["O", 0.7912, 0.3256, 0.884], ["O", 0.7662, 0.9305, 0.8269], ["O", 0.2059, 0.0529, 0.9658], ["O", 0.7558, 0.5656, 0.9522], ["Er", 0.4783, 0.5335, 0.6226], ["O", 0.6413, 0.1387, 0.9754], ["Er", 0.0127, 0.9985, 0.9386], ["O", 0.9108, 0.3723, 0.5125], ["Er", 0.1989, 0.9728, 0.6493], ["Er", 0.9165, 0.2758, 0.5674], ["O", 0.6291, 0.6201, 0.4271], ["O", 0.0019, 0.7903, 0.9567], ["O", 0.2666, 0.8985, 0.7195], ["Er", 0.6618, 0.7738, 0.9268], ["Zn", 0.4261, 0.1498, 0.629], ["O", 0.7742, 0.7035, 0.8808], ["Er", 0.3807, 0.7981, 0.7824], ["O", 0.5561, 0.927, 0.902], ["O", 0.4774, 0.7188, 0.6482], ["O", 0.4088, 0.7449, 0.5092], ["O", 0.2424, 0.1827, 0.6475], ["Er", 0.3701, 0.2601, 0.8401], ["O", 0.4686, 0.9957, 0.7679], ["Er", 0.6209, 0.5961, 0.8353], ["Zn", 0.1252, 0.7348, 0.915], ["Zn", 0.6072, 0.3989, 0.5518], ["O", 0.6681, 0.9455, 0.5128], ["O", 0.1381, 0.6692, 0.5275], ["O", 0.0254, 0.6516, 0.8724], ["Zn", 0.3774, 0.7314, 0.8687], ["O", 0.1824, 0.7611, 0.6378], ["Zn", 0.3226, 0.8696, 0.4823], ["Er", 0.8903, 0.0718, 0.8062], ["O", 0.1417, 0.3325, 0.7142], ["Er", 0.5704, 0.9585, 0.8342], ["O", 0.4217, 0.1673, 0.9489], ["O", 0.9627, 0.2642, 0.8206], ["Er", 0.8767, 0.5191, 0.8968], ["O", 0.6665, 0.4992, 0.6434], ["O", 0.5564, 0.7638, 0.8091], ["O", 0.4415, 0.0087, 0.6635], ["Er", 0.8354, 0.9864, 0.4853], ["O", 0.8296, 0.1275, 0.5327], ["O", 0.8969, 0.3606, 0.4204], ["Er", 0.3246, 0.5708, 0.5267], ["O", 0.9833, 0.9298, 0.4401], ["O", 0.0176, 0.9087, 0.8125], ["O", 0.1921, 0.9634, 0.5834], ["Er", 0.2185, 0.2709, 0.9323], ["Er", 0.5861, 0.8835, 0.632], ["O", 0.1137, 0.1194, 0.4145], ["O", 0.8502, 0.2914, 0.6797], ["O", 0.7293, 0.2348, 0.7852], ["Er", 0.3687, 0.4938, 0.7784], ["Er", 0.4247, 0.26, 0.4774], ["O", 0.3944, 0.652, 0.7413], ["Zn", 0.8045, 0.3576, 0.8193], ["O", 0.4704, 0.3241, 0.6418], ["O", 0.2483, 0.2813, 0.4433], ["O", 0.5144, 0.6941, 0.9666], ["Zn", 0.7723, 0.2743, 0.4948], ["O", 0.5569, 0.3472, 0.9476], ["O", 0.9713, 0.6442, 0.6072], ["O", 0.4131, 0.3135, 0.7472], ["O", 0.9953, 0.8921, 0.5216], ["O", 0.9609, 0.1413, 0.7466], ["Er", 0.4352, 0.5201, 0.9313], ["Er", 0.6765, 0.2935, 0.6486], ["Zn", 0.5739, 0.2687, 0.7622], ["Zn", 0.2889, 0.0307, 0.7543], ["O", 0.4703, 0.4439, 0.4521], ["O", 0.0606, 0.3491, 0.6145], ["Er", 0.3646, 0.9908, 0.917], ["Er", 0.1624, 0.9959, 0.8468], ["O", 0.2635, 0.1422, 0.8831], ["Zn", 0.8411, 0.9881, 0.6467], ["O", 0.2766, 0.6421, 0.9087]]}, "structure_after_r2scan": {"lattice_angstrom": [[10.88, 0.0, 0.0], [0.0, 10.88, 0.0], [0.0, 0.0, 33.533]], "sites_fractional": [["Si", 0.0283, 0.0011, 0.4011], ["Si", 0.2155, 0.222, 0.4008], ["Si", 0.9841, 0.4765, 0.407], ["Si", 0.2788, 0.7778, 0.404], ["Si", 0.4728, 0.0024, 0.4081], ["Si", 0.798, 0.2467, 0.4064], ["Si", 0.5335, 0.5095, 0.4122], ["Si", 0.739, 0.7224, 0.4155], ["Si", 0.1225, 0.3766, 0.3635], ["Si", 0.37, 0.1252, 0.3626], ["Si", 0.138, 0.8697, 0.3607], ["Si", 0.3875, 0.6198, 0.3705], ["Si", 0.6387, 0.366, 0.3707], ["Si", 0.8857, 0.1119, 0.3618], ["Si", 0.6286, 0.8778, 0.3744], ["Si", 0.8724, 0.6227, 0.3688], ["Si", 0.0006, 0.2498, 0.3228], ["Si", 0.2517, 0.0017, 0.3213], ["Si", 0.9982, 0.7458, 0.3254], ["Si", 0.2552, 0.5039, 0.3262], ["Si", 0.5042, 0.2535, 0.3262], ["Si", 0.7454, 0.994, 0.326], ["Si", 0.5047, 0.753, 0.3281], ["Si", 0.7505, 0.497, 0.3261], ["Si", 0.125, 0.125, 0.2839], ["Si", 0.375, 0.375, 0.2839], ["Si", 0.125, 0.625, 0.2839], ["Si", 0.375, 0.875, 0.2839], ["Si", 0.625, 0.125, 0.2839], ["Si", 0.875, 0.375, 0.2839], ["Si", 0.625, 0.625, 0.2839], ["Si", 0.875, 0.875, 0.2839], ["Si", 0.0, 0.0, 0.2433], ["Si", 0.25, 0.25, 0.2433], ["Si", 0.0, 0.5, 0.2433], ["Si", 0.25, 0.75, 0.2433], ["Si", 0.5, 0.0, 0.2433], ["Si", 0.75, 0.25, 0.2433], ["Si", 0.5, 0.5, 0.2433], ["Si", 0.75, 0.75, 0.2433], ["Si", 0.125, 0.375, 0.2028], ["Si", 0.375, 0.125, 0.2028], ["Si", 0.125, 0.875, 0.2028], ["Si", 0.375, 0.625, 0.2028], ["Si", 0.625, 0.375, 0.2028], ["Si", 0.875, 0.125, 0.2028], ["Si", 0.625, 0.875, 0.2028], ["Si", 0.875, 0.625, 0.2028], ["Si", 0.0, 0.25, 0.1622], ["Si", 0.25, 0.0, 0.1622], ["Si", 0.0, 0.75, 0.1622], ["Si", 0.25, 0.5, 0.1622], ["Si", 0.5, 0.25, 0.1622], ["Si", 0.75, 0.0, 0.1622], ["Si", 0.5, 0.75, 0.1622], ["Si", 0.75, 0.5, 0.1622], ["Si", 0.125, 0.125, 0.1217], ["Si", 0.375, 0.375, 0.1217], ["Si", 0.125, 0.625, 0.1217], ["Si", 0.375, 0.875, 0.1217], ["Si", 0.625, 0.125, 0.1217], ["Si", 0.875, 0.375, 0.1217], ["Si", 0.625, 0.625, 0.1217], ["Si", 0.875, 0.875, 0.1217], ["Si", 0.9961, 0.0033, 0.0799], ["Si", 0.2512, 0.2484, 0.0802], ["Si", 0.9953, 0.5026, 0.0818], ["Si", 0.2455, 0.753, 0.0837], ["Si", 0.5009, 0.0034, 0.0801], ["Si", 0.7422, 0.2578, 0.0794], ["Si", 0.5024, 0.4987, 0.079], ["Si", 0.7478, 0.7539, 0.0782], ["Si", 0.1126, 0.3689, 0.0424], ["Si", 0.3866, 0.1352, 0.0384], ["Si", 0.1257, 0.8751, 0.0415], ["Si", 0.3638, 0.6262, 0.0439], ["Si", 0.6211, 0.3779, 0.0325], ["Si", 0.8669, 0.1303, 0.0394], ["Si", 0.6225, 0.8823, 0.0354], ["Si", 0.8772, 0.6276, 0.0383], ["Si", 0.9714, 0.2703, 0.9976], ["Si", 0.27, 0.9887, 0.005], ["Si", 0.0306, 0.7277, 0.9999], ["Si", 0.222, 0.5102, 0.0057], ["Si", 0.5148, 0.2343, 0.9831], ["Si", 0.7365, 0.0291, 0.9935], ["Si", 0.4611, 0.7702, 0.0032], ["Si", 0.7768, 0.4892, 0.9947], ["O", 0.0416, 0.5248, 0.4498], ["O", 0.0973, 0.2038, 0.5379], ["O", 0.5378, 0.144, 0.8603], ["O", 0.0611, 0.3907, 0.8988], ["O", 0.4065, 0.1682, 0.5722], ["O", 0.2761, 0.0074, 0.5049], ["Er", 0.3165, 0.328, 0.6877], ["O", 0.9955, 0.0705, 0.8781], ["O", 0.3078, 0.6342, 0.8227], ["O", 0.127, 0.6151, 0.9866], ["O", 0.8165, 0.5283, 0.8297], ["Zn", 0.9708, 0.2488, 0.8806], ["O", 0.4887, 0.0974, 0.4447], ["O", 0.6269, 0.1701, 0.7079], ["O", 0.5058, 0.5233, 0.5589], ["O", 0.5072, 0.9251, 0.5716], ["O", 0.2737, 0.4886, 0.5884], ["O", 0.1764, 0.8977, 0.9058], ["Zn", 0.1143, 0.0234, 0.5291], ["Er", 0.2406, 0.286, 0.5761], ["O", 0.2068, 0.7508, 0.4462], ["Er", 0.5839, 0.7818, 0.5336], ["O", 0.3699, 0.8836, 0.9835], ["O", 0.2218, 0.1035, 0.7936], ["O", 0.8134, 0.7604, 0.4563], ["O", 0.2728, 0.3734, 0.5158], ["O", 0.8131, 0.9789, 0.9552], ["O", 0.6935, 0.059, 0.6197], ["O", 0.8769, 0.3791, 0.981], ["Zn", 0.8067, 0.1938, 0.7301], ["Er", 0.1868, 0.5082, 0.8635], ["O", 0.3313, 0.3826, 0.8906], ["Er", 0.1296, 0.5399, 0.6267], ["O", 0.5291, 0.6304, 0.8906], ["Er", 0.6457, 0.2136, 0.9089], ["Er", 0.8928, 0.7504, 0.8364], ["O", 0.2263, 0.3779, 0.8113], ["Er", 0.0977, 0.3443, 0.4852], ["O", 0.5046, 0.4292, 0.8188], ["O", 0.7605, 0.8254, 0.6583], ["Er", 0.639, 0.093, 0.5562], ["Er", 0.0328, 0.2239, 0.6671], ["O", 0.3626, 0.8908, 0.8475], ["O", 0.7823, 0.1645, 0.4474], ["Er", 0.1014, 0.2505, 0.7748], ["O", 0.7216, 0.2907, 0.5844], ["Er", 0.3169, 0.7132, 0.6849], ["O", 0.5986, 0.2595, 0.5129], ["Er", 0.7817, 0.65, 0.6291], ["O", 0.6697, 0.7325, 0.5875], ["Zn", 0.351, 0.9958, 0.5573], ["O", 0.003, 0.0317, 0.6491], ["Er", 0.0292, 0.7329, 0.4733], ["O", 0.2842, 0.5161, 0.6699], ["Zn", 0.5123, 0.038, 0.7127], ["O", 0.3786, 0.8847, 0.4219], ["Er", 0.0742, 0.782, 0.5737], ["O", 0.2849, 0.428, 0.97], ["O", 0.028, 0.2029, 0.9578], ["O", 0.7913, 0.3228, 0.8846], ["O", 0.768, 0.9249, 0.8309], ["O", 0.2094, 0.0506, 0.9648], ["O", 0.7562, 0.5617, 0.9519], ["Er", 0.4762, 0.5235, 0.6238], ["O", 0.6415, 0.1381, 0.9743], ["Er", 0.0193, 0.9969, 0.9386], ["O", 0.9125, 0.3622, 0.5125], ["Er", 0.1912, 0.964, 0.6481], ["Er", 0.9178, 0.2654, 0.5658], ["O", 0.6317, 0.6187, 0.4269], ["O", 0.0026, 0.7916, 0.9565], ["O", 0.2407, 0.8946, 0.7092], ["Er", 0.6552, 0.75, 0.9281], ["Zn", 0.421, 0.1437, 0.6297], ["O", 0.771, 0.6916, 0.8818], ["Er", 0.3955, 0.7871, 0.7859], ["O", 0.5528, 0.9072, 0.9048], ["O", 0.4725, 0.7089, 0.6483], ["O", 0.4105, 0.7323, 0.5095], ["O", 0.2385, 0.1736, 0.6474], ["Er", 0.375, 0.2582, 0.8431], ["O", 0.4507, 0.9704, 0.7616], ["Er", 0.6213, 0.5836, 0.8373], ["Zn", 0.1256, 0.7285, 0.9161], ["Zn", 0.6049, 0.3854, 0.5538], ["O", 0.6696, 0.941, 0.5122], ["O", 0.1395, 0.6661, 0.5277], ["O", 0.024, 0.6417, 0.8732], ["Zn", 0.3749, 0.7216, 0.871], ["O", 0.18, 0.748, 0.6352], ["Zn", 0.3204, 0.856, 0.4826], ["Er", 0.9033, 0.0544, 0.8125], ["O", 0.1358, 0.3095, 0.7145], ["Er", 0.5752, 0.9458, 0.842], ["O", 0.4204, 0.1666, 0.9487], ["O", 0.962, 0.256, 0.8214], ["Er", 0.8777, 0.5109, 0.8974], ["O", 0.6656, 0.4888, 0.6418], ["O", 0.566, 0.7537, 0.812], ["O", 0.4415, 0.9965, 0.6608], ["Er", 0.8373, 0.9796, 0.4849], ["O", 0.8313, 0.1184, 0.5324], ["O", 0.8959, 0.3574, 0.4207], ["Er", 0.3225, 0.5648, 0.5295], ["O", 0.9865, 0.9285, 0.441], ["O", 0.0205, 0.8938, 0.8177], ["O", 0.1874, 0.9517, 0.5825], ["Er", 0.2225, 0.2626, 0.9335], ["Er", 0.5809, 0.8726, 0.63], ["O", 0.1131, 0.119, 0.4152], ["O", 0.8486, 0.2721, 0.6789], ["O", 0.7244, 0.2548, 0.7802], ["Er", 0.3634, 0.488, 0.7794], ["Er", 0.4277, 0.2627, 0.4758], ["O", 0.3811, 0.6496, 0.7422], ["Zn", 0.8093, 0.3536, 0.8182], ["O", 0.468, 0.3185, 0.6434], ["O", 0.2481, 0.2795, 0.4444], ["O", 0.5059, 0.6829, 0.9665], ["Zn", 0.7713, 0.266, 0.4947], ["O", 0.5542, 0.3461, 0.9468], ["O", 0.9656, 0.6399, 0.6056], ["O", 0.4137, 0.3238, 0.7431], ["O", 0.9907, 0.8833, 0.5213], ["O", 0.9548, 0.122, 0.7526], ["Er", 0.431, 0.5115, 0.9326], ["Er", 0.6754, 0.284, 0.6483], ["Zn", 0.5728, 0.2738, 0.7555], ["Zn", 0.2719, 0.0063, 0.7498], ["O", 0.4782, 0.4363, 0.4502], ["O", 0.0605, 0.3425, 0.6134], ["Er", 0.367, 0.99, 0.9187], ["Er", 0.172, 0.9842, 0.848], ["O", 0.2667, 0.1359, 0.8827], ["Zn", 0.8365, 0.9792, 0.6456], ["O", 0.2741, 0.6299, 0.9089]]}, "definitions": "The barrier for holes is the channel's valence edge less the insulator's, and that for electrons is the insulator's conduction edge less the channel's. By our own rule, the glass's valence edge passes over one filled level for every 20 anions, which in oxides usually puts it 0.2 to 0.7 eV under the highest, and with nitrogen can put it further. Its conduction edge passes over up to as many empty levels that are spread over fewer than ten atoms.", "run_times": ["r²SCAN and HSE06 on the channel's crystal in our DFT code (8 atoms): 26 s on 16 vCPUs (Intel Xeon).", "melt, quench and vibrations of the glass with PET-MAD, 6 runs (108 atoms): 1,760 to 2,204 s each on 4 vCPUs (AMD EPYC).", "r²SCAN relaxation of the glass in our DFT code, 6 runs (108 atoms): 135 to 1,040 s each on 16 vCPUs (AMD EPYC, Intel Xeon).", "levels of the glass in our DFT code, once with HSE06 and twice with dielectric-dependent PBE0, 6 runs (108 atoms): 291 to 541 s each on 16 vCPUs (AMD EPYC, Intel Xeon).", "melt and quench of the insulator on the channel with PET-MAD, 10 runs (224 atoms): 713 to 1,513 s each on 16 vCPUs (AMD EPYC, Intel Xeon).", "r²SCAN relaxation of the stack in our DFT code, 10 runs (224 atoms): 163 to 412 s each on 16 vCPUs (AMD EPYC, Intel Xeon)."]}